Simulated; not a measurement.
{"formula": "Mg2SiO4", "space_group": "P-3m1", "property": "infrared spectrum", "method": {"name": "r²SCAN, from the harmonic vibrations at Γ and the Born charges", "program": "dft", "known_error": "In our tests of r²SCAN on 200 measured infrared and Raman lines of 41 crystals, half of the frequencies were within 1.6% and nine in ten within 7%, soft ones worst, but no intensity was compared with a measurement."}, "notes": ["By symmetry, the optical modes are 4A1g + 5Eg, seen in Raman spectra alone; 6A2u + 8Eu, seen in infrared spectra alone; and 2A1u + A2g, seen in neither.", "The lines are at their harmonic, transverse frequencies. Stability away from Γ wasn't calculated. Only some are described one by one, mostly the strongest. Intensities are areas, averaged over directions and for a mole of the formula as it's written. A relative one has the largest as 100, and is null where symmetry forbids the line. Brackets give the direction of the field that is absorbed. Only the main shares of the kinetic energy are given. A line with no motion named may still stretch bonds.", "The remaining notes are on the crystal's structure and ground state.", "A real form can lie above another if it is made at high pressure or temperature. DFT can also misrank two forms, as r²SCAN puts rutile above anatase, and hcp Co above bcc.", "The gap in r²SCAN is typically 20 to 30% too narrow, by our tests."], "values": {"infrared_active_lines": 14, "strongest_line_cm-1": 856, "its_intensity_km_per_mol": 1101, "total_intensity_km_per_mol": 4160, "highest_polar_longitudinal_frequency_cm-1": 1085, "lines": [{"frequency_cm-1": 154, "symmetry": "A1u", "relative_intensity": null, "raman_active": false, "kinetic_energy": "Mg 86%"}, {"frequency_cm-1": 228, "symmetry": "Eu (⊥ c)", "relative_intensity": 31, "raman_active": false, "kinetic_energy": "Mg 92%", "motion": "stretches Mg–O"}, {"frequency_cm-1": 271, "symmetry": "Eu (⊥ c)", "relative_intensity": 11, "raman_active": false, "kinetic_energy": "Mg 69%, Si 18%"}, {"frequency_cm-1": 391, "symmetry": "Eu (⊥ c)", "relative_intensity": 25, "raman_active": false, "kinetic_energy": "O 65%, Mg 34%", "motion": "stretches Mg–O"}, {"frequency_cm-1": 444, "symmetry": "A2u (∥ c)", "relative_intensity": 67, "raman_active": false, "kinetic_energy": "Mg 62%, O 38%", "motion": "stretches Mg–O"}, {"frequency_cm-1": 455, "symmetry": "Eu (⊥ c)", "relative_intensity": 23, "raman_active": false, "kinetic_energy": "Mg 56%, O 43%", "motion": "stretches Mg–O"}, {"frequency_cm-1": 491, "symmetry": "Eu (⊥ c)", "relative_intensity": 45, "raman_active": false, "kinetic_energy": "O 75%", "motion": "bends SiO₄ groups"}, {"frequency_cm-1": 514, "symmetry": "A2u (∥ c)", "relative_intensity": 6, "raman_active": false, "kinetic_energy": "Mg 89%", "motion": "stretches Mg–O"}, {"frequency_cm-1": 856, "symmetry": "Eu (⊥ c)", "relative_intensity": 100, "raman_active": false, "kinetic_energy": "O 55%, Si 42%", "motion": "stretches Si–O antisymmetrically"}, {"frequency_cm-1": 982, "symmetry": "A2u (∥ c)", "relative_intensity": 60, "raman_active": false, "kinetic_energy": "O 52%, Si 47%", "motion": "stretches Si–O antisymmetrically"}], "all_absorbing_lines_cm-1": [228, 237, 271, 331, 391, 444, 455, 491, 511, 514, 614, 811, 856, 982], "their_relative_intensities": [31, 5, 11, 0, 25, 67, 23, 45, 3, 6, 1, 0, 100, 60]}, "structure": {"cell": {"a": 5.939, "c": 4.777}, "sites": [["Mg", "1a", 0, 0, 0], ["Mg", "3f", 0.5, 0, 0.5], ["Si", "2d", "1/3", "2/3", 0.073], ["O", "2d", "1/3", "2/3", 0.735], ["O", "6i", 0.1884, 0.8116, 0.2233]], "relaxed_in": "r²SCAN", "starting_structure": "a calculated one from the Materials Project"}, "ground_state": {"method": "r²SCAN", "program": "dft", "energy_above_hull_meV_per_atom": 66, "magnetic_order": "none"}, "notes_on_the_results": {"notes": ["The Born charges, as means over directions and each element's atoms, are 2.04 for Mg, 2.86 for Si and −1.74 for O.", "The remaining notes are on the crystal's structure and ground state.", "The crystal lies 66 meV per atom above another structure of this formula, a measured one (COD 9014297) in space group Pnma."]}, "run_times": {"this_property": ["r²SCAN DFPT Γ-point phonons, permittivity and Born charges with their ground state (14 atoms, 80 k-points): 75 s on 16 vCPUs (AMD EPYC)."]}}